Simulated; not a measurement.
{"conductor": "Os2Al3 (Os2Al3 type)", "space_group": "I4/mmm (139)", "shape": "a free-standing (110) film", "atoms_in_the_bare_cut's_repeat": "Al30Os20", "nominal_thickness_nm_at_r²SCAN's_lattice": 2.2, "series": ["The (110) films of Os2Al3 (Os2Al3 type)"], "about": "The ballistic conductance counts the channels that are open along the current, with the atoms at rest. It's the most that this perfect periodic structure could pass, with ideal contacts, and isn't a resistivity: a real line conducts far less once it's longer than a mean free path, and roughness can scatter its surface's states most.", "method": "Plane-wave PAW DFT in VASP, in r²SCAN, PBEsol, RPBE and PBEsol+SOC, at 450 eV, with the datasets Al and Os, about 15 Å of vacuum and no dipole correction. The structure is r²SCAN's, and in PBEsol and RPBE it's scaled evenly to that method's own bulk volume, without being relaxed again. PBEsol+SOC adds spin–orbit coupling to PBEsol's converged potential, without further self-consistency. The self-consistent run, which gives the work function, has a Gaussian smearing of 0.06 eV, and k-points that span 60 Å or more. In its fixed potential we took the bands and their slopes at 88 k-points in r²SCAN. Our own script then continued each level linearly across its cell of that mesh, found the chemical potential at 300 K, and averaged the number of open channels over the electrons' energies. The bulk's values are calculated likewise, along the same direction. The nominal thickness is that of a layer that holds the conductor's atoms at the bulk's mean volume for an atom. The excess energy is at 0 K, over as much of the bulk crystal as its atoms make. 1 fΩ m² is 10⁻¹⁵ Ω m², and one quantum is 77.5 µS.", "structure_found_by": "It's a flat cut through the crystal. It keeps r²SCAN's bulk lattice along its plane, in the shortest repeat. PBEsol relaxed all its atoms, both as cut and from a shaken start with no symmetry. The shaken one ended no lower, to within 13 meV, so r²SCAN then relaxed the other. Longer repeats and other packings weren't searched, so it needn't be the lowest form, and a real film might reconstruct or break up. r²SCAN's relaxation has 0.1 eV of smearing, and k-points that span 40 Å or more. With those it also tried a start with parallel moments and one with mixed signs. No moment of 0.1 μB stayed that lowers the cell by 3 meV, so the final runs start with no spin.", "tests": "Our sums gave free electrons' exact conductance within 1% in one, two and three dimensions, but they can miscount at a node or a small gap, usually upwards, unless the mesh there is very fine. Several metals' bulk conductances are within about 1% of those that a second code, our DFT code, gave by another method, and CoSi's and CuAl2's within 3%. A finer mesh moved most tested bulks' by at most about 1%. In seven films, of Cu, Ru, Mo, NiAl, MoP, CoSi and NbAs, a cutoff of 600 eV, 5 Å more vacuum, denser k-points or a finer mesh for the bands moved r²SCAN's conductance by at most 1.1%, its excess energy by 0.4% and its work function by 0.03 eV (0.7%). ", "lab_check": "The conductance hasn't been checked against measurements. The work functions missed our check, on 24 clean faces of ten elements, in films of 1.5 nm or more, against Derry, Kern and Worth's recommended values (as arXiv:1902.07811 quotes them). On average r²SCAN's were 0.28 eV (5.9%) off, PBEsol's 0.20 eV (4.2%) and RPBE's 0.41 eV (8.7%), mostly too low, where our mark was 5%. Their changes between faces were 38 to 43% off, against a mark of 35%, though about 89% had the right sign.", "results": {"r²SCAN": {"ballistic_conductance_along": {"[1-10]": {"in_quanta_of_2e2_over_h_per_nm_of_width": 14.3, "per_area_of_the_cross_section_per_fOhm_m2": 0.503, "the_bulk's_per_fOhm_m2": 0.558, "over_the_bulk's": 0.902, "quanta_with_the_chemical_potential_shifted_by_eV": {"-0.2": 17.7, "-0.1": 16.1, "+0.1": 11.2, "+0.2": 10.1}, "conductivity_over_the_bulk's_if_all_states_had_one_lifetime": 0.553}, "[1-1-1]": {"in_quanta_of_2e2_over_h_per_nm_of_width": 8.67, "per_area_of_the_cross_section_per_fOhm_m2": 0.306, "the_bulk's_per_fOhm_m2": 0.3, "over_the_bulk's": 1.02, "quanta_with_the_chemical_potential_shifted_by_eV": {"-0.2": 10.5, "-0.1": 8.97, "+0.1": 7.59, "+0.2": 6.95}, "conductivity_over_the_bulk's_if_all_states_had_one_lifetime": 0.671}}, "density_of_states_at_the_chemical_potential_per_eV_and_atom_of_the_conductor": 0.489, "the_bulk's_density_of_states": 0.296, "work_function_eV": 4.86, "excess_energy_eV_per_atom": 0.184, "excess_energy_per_nominal_surface_J_m2": 2.36}, "PBEsol": {"lengths_scaled_by": 0.9995, "ballistic_conductance_along": {"[1-10]": {"in_quanta_of_2e2_over_h_per_nm_of_width": 14.6, "per_area_of_the_cross_section_per_fOhm_m2": 0.516, "the_bulk's_per_fOhm_m2": 0.579, "over_the_bulk's": 0.891, "quanta_with_the_chemical_potential_shifted_by_eV": {"-0.2": 17.0, "-0.1": 15.8, "+0.1": 11.5, "+0.2": 10.1}, "conductivity_over_the_bulk's_if_all_states_had_one_lifetime": 0.513}, "[1-1-1]": {"in_quanta_of_2e2_over_h_per_nm_of_width": 8.96, "per_area_of_the_cross_section_per_fOhm_m2": 0.316, "the_bulk's_per_fOhm_m2": 0.31, "over_the_bulk's": 1.02, "quanta_with_the_chemical_potential_shifted_by_eV": {"-0.2": 11.4, "-0.1": 9.97, "+0.1": 7.69, "+0.2": 7.02}, "conductivity_over_the_bulk's_if_all_states_had_one_lifetime": 0.667}}, "density_of_states_at_the_chemical_potential_per_eV_and_atom_of_the_conductor": 0.555, "the_bulk's_density_of_states": 0.339, "work_function_eV": 4.92, "excess_energy_eV_per_atom": 0.185, "excess_energy_per_nominal_surface_J_m2": 2.38}, "RPBE": {"lengths_scaled_by": 1.0121, "ballistic_conductance_along": {"[1-10]": {"in_quanta_of_2e2_over_h_per_nm_of_width": 14.2, "per_area_of_the_cross_section_per_fOhm_m2": 0.494, "the_bulk's_per_fOhm_m2": 0.557, "over_the_bulk's": 0.887, "quanta_with_the_chemical_potential_shifted_by_eV": {"-0.2": 17.0, "-0.1": 15.7, "+0.1": 11.0, "+0.2": 9.73}, "conductivity_over_the_bulk's_if_all_states_had_one_lifetime": 0.514}, "[1-1-1]": {"in_quanta_of_2e2_over_h_per_nm_of_width": 8.76, "per_area_of_the_cross_section_per_fOhm_m2": 0.305, "the_bulk's_per_fOhm_m2": 0.299, "over_the_bulk's": 1.02, "quanta_with_the_chemical_potential_shifted_by_eV": {"-0.2": 11.2, "-0.1": 9.58, "+0.1": 7.56, "+0.2": 6.77}, "conductivity_over_the_bulk's_if_all_states_had_one_lifetime": 0.673}}, "density_of_states_at_the_chemical_potential_per_eV_and_atom_of_the_conductor": 0.566, "the_bulk's_density_of_states": 0.349, "work_function_eV": 4.69, "excess_energy_eV_per_atom": 0.157, "excess_energy_per_nominal_surface_J_m2": 1.98}, "PBEsol+SOC": {"lengths_scaled_by": 0.9995, "ballistic_conductance_along": {"[1-10]": {"in_quanta_of_2e2_over_h_per_nm_of_width": 13.1, "per_area_of_the_cross_section_per_fOhm_m2": 0.464, "the_bulk's_per_fOhm_m2": 0.554, "over_the_bulk's": 0.837, "quanta_with_the_chemical_potential_shifted_by_eV": {"-0.2": 14.5, "-0.1": 14.8, "+0.1": 11.2, "+0.2": 9.0}, "conductivity_over_the_bulk's_if_all_states_had_one_lifetime": 0.47}, "[1-1-1]": {"in_quanta_of_2e2_over_h_per_nm_of_width": 6.73, "per_area_of_the_cross_section_per_fOhm_m2": 0.238, "the_bulk's_per_fOhm_m2": 0.288, "over_the_bulk's": 0.823, "quanta_with_the_chemical_potential_shifted_by_eV": {"-0.2": 9.61, "-0.1": 8.24, "+0.1": 5.87, "+0.2": 4.76}, "conductivity_over_the_bulk's_if_all_states_had_one_lifetime": 0.444}}, "density_of_states_at_the_chemical_potential_per_eV_and_atom_of_the_conductor": 0.559, "the_bulk's_density_of_states": 0.395}}, "agreement_on_the_conductance_per_area": {"[1-10]": {"range_across_methods_as_percent_of_their_mean": 11, "it_is": "below the bulk's in every method"}, "[1-1-1]": {"range_across_methods_as_percent_of_their_mean": 27, "it_is": "within 3% of the bulk's in at least one method"}}, "inside_the_film": {"about": "In r²SCAN. The shares of the conductance along [1-10] weigh each state by its projections on the atoms' spheres, which favour d orbitals.", "layers": 10, "spacings_of_the_top_layers_in_the_bulk_and_here_A": [[2.196, 2.204], [2.196, 2.187], [2.196, 2.197]], "percent_of_the_conductance_by_layer_from_the_top": [["Al3Os2", 20.2], ["Al3Os2", 8.6], ["Al3Os2", 6.8], ["Al3Os2", 7.4], ["Al3Os2", 7.0], ["Al3Os2", 7.0], ["Al3Os2", 7.4], ["Al3Os2", 6.8], ["Al3Os2", 8.6], ["Al3Os2", 20.2]]}, "structure_in_r²SCAN": {"repeat_A": [[4.3928, 0.0, 0.0], [2.1964, 7.0801, 0.0]], "currents'_directions": {"[1-10]": [1.0, 0.0, 0.0], "[1-1-1]": [0.296, 0.955, 0.0]}, "atoms_A": [["Os", 4.393, 1.447, 7.593], ["Os", 2.196, 5.633, 7.593], ["Al", 4.393, 4.275, 7.402], ["Al", 2.196, 2.805, 7.402], ["Al", 2.196, 0.0, 7.593], ["Os", 2.196, 1.552, 9.729], ["Os", 4.393, 5.529, 9.729], ["Al", 2.196, 4.289, 9.696], ["Al", 4.393, 2.791, 9.696], ["Al", 0.0, 0.0, 9.757], ["Os", 4.393, 1.526, 11.907], ["Os", 2.196, 5.555, 11.907], ["Al", 4.393, 4.299, 11.916], ["Al", 2.196, 2.781, 11.916], ["Al", 2.196, 0.0, 11.895], ["Os", 2.196, 1.516, 14.106], ["Os", 4.393, 5.564, 14.106], ["Al", 2.196, 4.305, 14.112], ["Al", 4.393, 2.775, 14.112], ["Al", 0.0, 0.0, 14.09], ["Os", 4.393, 1.508, 16.302], ["Os", 2.196, 5.572, 16.302], ["Al", 4.393, 4.308, 16.305], ["Al", 2.196, 2.772, 16.305], ["Al", 2.196, 0.0, 16.295], ["Os", 2.196, 1.508, 18.498], ["Os", 4.393, 5.572, 18.498], ["Al", 2.196, 4.308, 18.495], ["Al", 4.393, 2.772, 18.495], ["Al", 0.0, 0.0, 18.505], ["Os", 4.393, 1.516, 20.694], ["Os", 2.196, 5.564, 20.694], ["Al", 4.393, 4.305, 20.688], ["Al", 2.196, 2.775, 20.688], ["Al", 2.196, 0.0, 20.71], ["Os", 2.196, 1.526, 22.893], ["Os", 4.393, 5.555, 22.893], ["Al", 2.196, 4.299, 22.884], ["Al", 4.393, 2.781, 22.884], ["Al", 0.0, 0.0, 22.905], ["Os", 4.393, 1.552, 25.071], ["Os", 2.196, 5.529, 25.071], ["Al", 4.393, 4.289, 25.104], ["Al", 2.196, 2.791, 25.104], ["Al", 2.196, 0.0, 25.043], ["Os", 2.196, 1.447, 27.207], ["Os", 4.393, 5.633, 27.207], ["Al", 2.196, 4.275, 27.398], ["Al", 4.393, 2.805, 27.398], ["Al", 0.0, 0.0, 27.207]]}, "run_times": ["r²SCAN relaxation of a bulk crystal, in VASP, 2 runs (5 atoms): 570 to 587 s each on 16 vCPUs (AMD EPYC, Intel Xeon).", "r²SCAN bands of a bulk crystal, in VASP (5 atoms): 2,963 s on 32 vCPUs (AMD EPYC).", "PBEsol relaxation of a bulk crystal, in VASP, 2 runs (5 atoms): 87 to 147 s each on 16 vCPUs (AMD EPYC).", "PBEsol bands of a bulk crystal, in VASP (5 atoms): 611 s on 32 vCPUs (AMD EPYC).", "RPBE relaxation of a bulk crystal, in VASP, 2 runs (5 atoms): 107 to 230 s each on 16 vCPUs (AMD EPYC).", "RPBE bands of a bulk crystal, in VASP (5 atoms): 566 s on 32 vCPUs (AMD EPYC).", "PBEsol bands with spin–orbit coupling of a bulk crystal, in VASP (5 atoms): 3,142 s on 32 vCPUs (Intel Xeon).", "PBEsol relaxation of a film, in VASP, 2 runs (50 atoms): 1,188 to 3,573 s each on 32 vCPUs (AMD EPYC).", "r²SCAN relaxation of a film, in VASP (50 atoms): 3,241 s on 32 vCPUs (Intel Xeon).", "r²SCAN single point of a film, in VASP, 2 runs (50 atoms): 6,949 to 9,204 s each on 32 vCPUs (AMD EPYC, Intel Xeon).", "r²SCAN bands of a film, in VASP (50 atoms): 11,878 s on 32 vCPUs (AMD EPYC).", "r²SCAN single point of a bulk crystal, in VASP (5 atoms): 930 s on 16 vCPUs (Intel Xeon).", "PBEsol bands of a film, in VASP (50 atoms): 4,595 s on 32 vCPUs (Intel Xeon).", "PBEsol single point of a bulk crystal, in VASP (5 atoms): 348 s on 16 vCPUs (Intel Xeon).", "RPBE bands of a film, in VASP (50 atoms): 1,907 s on 32 vCPUs (AMD EPYC).", "RPBE single point of a bulk crystal, in VASP (5 atoms): 496 s on 16 vCPUs (AMD EPYC).", "PBEsol bands with spin–orbit coupling of a film, in VASP (50 atoms): 10,286 s on 32 vCPUs (AMD EPYC)."]}